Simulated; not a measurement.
{"material": "Y₃Ge₅ on InAs(001)", "family": "semiconductors under one contact", "design": {"semiconductor": "InAs", "face": "(001)", "contact": "Y3Ge5"}, "name": "Y₃Ge₅ on InAs(001)", "semiconductor": "InAs", "semiconductor_face": "(001)", "contact": "Y3Ge5", "contact_structure": "AlB₂ type with ordered vacancies", "contact_space_group": "P-62m", "spin": "none, so any magnetic order is left out", "terminating_element": null, "segregated_element": null, "method": "Periodic cells of alternating semiconductor and contact, each with two interfaces and its own orientation of the contact, which takes the strain. The learned potential PET-MAD chose each cell's endings and arrangement. Our DFT code then relaxed all but the semiconductor's middle in r²SCAN (PAW, 480 eV). A barrier joins r²SCAN's Fermi level to the bulk's HSE06 band edges through the electrostatic potential in that middle, with spin–orbit coupling in the valence edge. It and the interface energy are means of the cell's two interfaces. The interface energy is against the bulk semiconductor and the strained contact, whose strain energy is the learned potential's, at the chemical potentials given, which are in the middle of any range that is left free, and against the pure element for any added atoms. That with no reservoir has each cell at the potentials that favour it least, of those that the two crystals allow. A relaxation has settled once its forces are under 0.12 eV/Å and the next step promises under 0.03 eV, or once they are under 0.35 eV/Å and two steps have gained under 0.03 eV.", "check_against_measurements": {"summary": "The calculated electron barriers were compared with 84 published values, for cleanly laid metals and a few silicides on 16 semiconductors, and their difference between two semiconductors under one contact was 0.42 eV off (root mean square), or 0.38 eV without two partly finished cases. Diamond, SiC, GaN and ZnO were then set aside, as their barriers had been 0.6 to 1.2 eV off in separate checks of changing the contact, and on the other eleven it was 0.30 eV off, against 0.58 eV for predicting none, with barriers that were 0.16 eV too low on average, and nearly 0.4 eV on ZnS, ZnTe and CdTe. The difference between two contacts on one III–V crystal was worse than predicting none, and so was that between two nitrides or other such compounds on Si or Ge. On Ge, counting a later comparison, six of the seven contacts that were calculated under 0.35 eV measure 0.49 to 0.60. The ordered alloys, InAs, GaSb, AlSb, AlP, BP, BAs, BeTe, CdSe, the polar faces of CdS, compound contacts on any of these but Si and Ge, hole barriers, interface energies and the effect of changing the face are unchecked.", "properties": {"electron barrier": {"bar": "missed, with an error in a change of 0.42 eV, against a bar of 0.40 and 1.50 for predicting no change, once two partly finished cases are counted", "least_change_taken_as_resolved": "0.45 eV"}}, "failed": {"a barrier's change between two contacts on one III–V crystal": "an error in a change of 0.22 eV, against a bar of 0.40 and 0.17 for predicting no change", "a barrier's change between two nitrides or other such compounds on Si or Ge": "an error in a change of 0.36 eV, against a bar of 0.40 and 0.26 for predicting no change"}}, "notes": ["arsenic's chemical potential is against its layers as r²SCAN relaxed them, which lie much further apart than in grey arsenic", "every interface is clean and at 0 K; the search lets the outer 3 to 4 Å of each crystal mix, which for a reactive metal can take up most or all of the contact, as that may be only 11 Å thick", "the search is short and can miss the lowest arrangement, and the barriers have no image lowering or band bending", "the k-mesh is shifted to leave out the zone's centre, so states at a band's very edge aren't sampled; a negative barrier means that the Fermi level lies in the band, and its size is rough", "VASP supplied the band edges' small steps from the k-mesh to the true extrema, and the spin–orbit shift"], "caution": "Some of these results are doubtful; see the notes after them.", "electron_barrier_eV": -0.67, "hole_barrier_eV": 0.92, "hse06_band_gap_eV": 0.25, "interface_energy_J_per_m2": -0.06, "interface_energy_with_no_reservoir_J_per_m2": 0.51, "values_are": "means over the cells", "cells_without_a_result": 0, "barrier_standard_error_eV": 0.23, "barrier_standard_error_is": "from the difference between a cell's two interfaces", "chemical_potentials_against_the_elements_eV": {"In": -0.39, "As": -0.39, "Y": -1.02, "Ge": -0.61}, "cells": [{"contact_face": "(10-10)", "contact_strains_percent": [3.5, -6.1], "area_angstrom2": 111.9, "formula": "As54Ge49In48Y35", "electron_barrier_eV": -0.67, "hole_barrier_eV": 0.92, "interface_energy_J_per_m2": -0.06, "rough_electron_barriers_at_the_semiconductors_upper_and_lower_faces_from_the_field_in_its_middle_eV": [-0.44, -0.9], "k_mesh": [4, 2, 1], "largest_force_eV_per_angstrom": 0.087, "relaxation_settled": true, "thickest_mixed_layer_angstrom": 1.9, "contact_atoms": 84, "contact_atoms_over_3.6_angstrom_from_the_semiconductors": 57, "structure_from_the_learned_potential": {"lattice_angstrom": [[8.638, 0.0, 0.0], [0.0, 12.957, 0.0], [0.009, 3.091, 42.497]], "species": ["Ge", "Ge", "Ge", "Ge", "Y", "Y", "Y", "Y", "Ge", "Ge", "Ge", "Ge", "Y", "Y", "Y", "Y", "Ge", "Ge", "Ge", "As", "As", "As", "As", "As", "As", "Y", "In", "In", "In", "In", "In", "In", "As", "As", "As", "As", "As", "As", "In", "In", "In", "In", "In", "In", "As", "As", "As", "As", "As", "As", "In", "In", "In", "In", "In", "In", "As", "As", "As", "As", "As", "As", "In", "In", "In", "In", "In", "In", "As", "As", "As", "As", "As", "As", "In", "In", "In", "In", "In", "In", "As", "As", "As", "As", "As", "As", "In", "In", "In", "In", "In", "In", "As", "As", "As", "As", "As", "As", "In", "In", "In", "In", "In", "In", "As", "As", "As", "As", "As", "As", "In", "In", "In", "In", "In", "In", "Y", "Y", "Ge", "As", "As", "As", "As", "As", "As", "Y", "Y", "Y", "Y", "Ge", "Ge", "Ge", "Ge", "Ge", "Ge", "Ge", "Ge", "Ge", "Y", "Y", "Y", "Y", "Y", "Y", "Y", "Y", "Ge", "Ge", "Ge", "Ge", "Ge", "Ge", "Ge", "Ge", "Ge", "Ge", "Ge", "Ge", "Ge", "Ge", "Ge", "Ge", "Y", "Y", "Y", "Y", "Y", "Y", "Y", "Y", "Ge", "Ge", "Ge", "Ge", "Ge", "Ge", "Ge", "Ge", "Y", "Y", "Y", "Y", "Ge", "Ge", "Ge", "Ge"], "cartesian_positions_angstrom": [[0.004, 6.728, -16.669], [4.325, 6.756, -16.695], [0.002, 0.39, -16.414], [4.322, 0.38, -16.581], [2.144, 8.853, -16.785], [6.476, 2.34, -17.039], [6.496, 8.854, -16.78], [2.164, 2.338, -17.033], [0.003, 4.276, -16.778], [4.322, 4.271, -16.474], [4.328, 10.858, -16.259], [0.006, 10.804, -15.901], [6.506, 5.538, -14.937], [2.141, 5.544, -14.941], [2.161, 12.401, -14.674], [6.487, 12.4, -14.671], [0.005, 8.46, -14.456], [4.304, 8.553, -14.528], [0.002, 1.163, -13.272], [1.97, 2.57, -13.99], [6.669, 2.571, -13.986], [8.642, 10.633, -13.063], [4.32, 10.864, -13.139], [4.32, 6.442, -13.075], [8.642, 6.392, -12.968], [-0.0, 3.726, -12.055], [2.187, 10.84, -11.462], [6.452, 10.834, -11.465], [2.955, 2.083, -11.538], [5.683, 2.08, -11.533], [2.272, 6.527, -11.355], [6.368, 6.527, -11.355], [2.166, 0.058, -9.997], [6.512, 4.233, -10.006], [2.126, 4.232, -10.007], [6.477, 13.01, -9.998], [2.173, 8.689, -9.931], [6.467, 8.688, -9.93], [4.32, 12.889, -8.44], [0.001, 0.041, -8.455], [8.638, 8.681, -8.402], [4.318, 8.637, -8.371], [4.318, 4.26, -8.363], [-0.001, 4.321, -8.317], [4.32, 2.096, -6.902], [4.32, 6.449, -6.915], [4.32, 10.781, -6.875], [0.0, 2.147, -6.876], [0.001, 6.514, -6.9], [0.0, 10.841, -6.913], [6.478, 10.797, -5.344], [6.478, 2.16, -5.344], [6.478, 6.478, -5.344], [2.16, 10.797, -5.344], [2.16, 2.16, -5.344], [2.16, 6.478, -5.344], [6.478, 0.0, -3.818], [6.478, 4.319, -3.818], [6.478, 8.638, -3.818], [2.16, 0.0, -3.818], [2.16, 4.319, -3.818], [2.16, 8.638, -3.818], [0.0, 8.638, -2.29], [0.0, 0.0, -2.29], [0.0, 4.319, -2.29], [4.319, 8.638, -2.29], [4.319, 0.0, -2.29], [4.319, 4.319, -2.29], [0.0, 10.797, -0.764], [0.0, 2.16, -0.764], [0.0, 6.478, -0.764], [4.319, 10.797, -0.764], [4.319, 2.16, -0.764], [4.319, 6.478, -0.764], [2.16, 6.478, 0.764], [2.16, 10.797, 0.764], [2.16, 2.16, 0.764], [6.478, 6.478, 0.764], [6.478, 10.797, 0.764], [6.478, 2.16, 0.764], [2.16, 8.638, 2.29], [2.16, 0.0, 2.29], [2.16, 4.319, 2.29], [6.478, 8.638, 2.29], [6.478, 0.0, 2.29], [6.478, 4.319, 2.29], [4.319, 4.319, 3.818], [4.319, 8.638, 3.818], [4.319, 0.0, 3.818], [0.0, 4.319, 3.818], [0.0, 8.638, 3.818], [0.0, 0.0, 3.818], [4.319, 6.478, 5.344], [4.319, 10.797, 5.344], [4.319, 2.16, 5.344], [0.0, 6.478, 5.344], [0.0, 10.797, 5.344], [0.0, 2.16, 5.344], [6.464, 2.161, 6.877], [6.47, 6.52, 6.845], [6.473, 10.773, 6.852], [2.172, 2.16, 6.878], [2.166, 6.517, 6.844], [2.164, 10.772, 6.851], [6.469, 12.901, 8.388], [2.171, 12.899, 8.388], [2.174, 4.385, 8.368], [6.467, 4.386, 8.367], [6.17, 8.645, 8.479], [2.452, 8.643, 8.478], [8.63, 8.596, 9.221], [-0.0, 12.898, 9.878], [0.0, 4.356, 9.844], [4.319, 12.696, 9.931], [4.321, 4.588, 9.908], [4.317, 2.172, 11.294], [2.313, 8.695, 11.401], [6.322, 8.694, 11.404], [8.634, 2.166, 11.371], [8.633, 10.716, 11.51], [-0.003, 6.58, 11.456], [4.315, 10.762, 11.889], [4.317, 6.576, 11.789], [2.033, 2.263, 12.748], [6.598, 2.263, 12.75], [2.103, 5.235, 13.316], [6.527, 5.23, 13.315], [6.512, 12.267, 13.28], [2.116, 12.265, 13.282], [0.001, 8.558, 13.421], [4.319, 10.653, 15.086], [-0.001, 4.177, 15.247], [4.317, 4.339, 15.214], [-0.001, 10.826, 14.919], [4.317, 0.178, 15.126], [4.32, 6.847, 14.821], [8.638, 6.621, 15.203], [8.637, 0.306, 15.463], [6.496, 8.719, 15.561], [2.144, 8.72, 15.558], [2.248, 2.258, 15.554], [6.389, 2.258, 15.558], [2.117, 11.998, 17.31], [2.114, 5.45, 17.261], [6.524, 11.995, 17.308], [6.527, 5.454, 17.263], [4.321, 10.062, 17.727], [4.323, 3.604, 17.778], [8.642, 9.882, 17.273], [8.64, 2.578, 17.397], [4.32, 1.113, 17.488], [8.642, 7.46, 17.621], [8.638, 0.308, 19.093], [4.322, 7.587, 17.434], [4.326, -0.372, 19.474], [4.321, 6.044, 19.301], [0.007, -2.104, 19.507], [0.005, 4.475, 19.163], [4.32, 10.189, 20.684], [4.32, 3.651, 20.813], [8.642, 9.277, 21.551], [8.636, 3.369, 21.398], [2.179, 2.214, 19.472], [2.182, 8.678, 19.411], [6.461, 2.214, 19.471], [6.458, 8.678, 19.414], [2.137, 11.904, 21.578], [2.19, 5.494, 21.522], [6.511, 11.903, 21.577], [6.448, 5.496, 21.519], [4.325, 1.2, 21.486], [4.32, 7.712, 21.366], [8.645, 0.946, 21.539], [8.639, 6.87, 20.197], [4.329, 4.173, 23.433], [4.328, 10.669, 23.365], [0.012, 4.321, 23.664], [0.008, 10.862, 23.56], [2.168, 2.226, 23.549], [2.168, 8.706, 23.686], [6.484, 2.225, 23.552], [6.48, 8.706, 23.692], [4.327, 13.106, 23.781], [4.323, 6.629, 23.602], [8.646, 13.296, 24.07], [8.64, 6.793, 23.142]]}, "structure_relaxed_in_r2scan": {"lattice_angstrom": [[8.638, 0.0, 0.0], [0.0, 12.957, 0.0], [0.0, 3.096, 42.44]], "species": ["Ge", "Ge", "Ge", "Ge", "Y", "Y", "Y", "Y", "Ge", "Ge", "Ge", "Ge", "Y", "Y", "Y", "Y", "Ge", "Ge", "Ge", "As", "As", "As", "As", "As", "As", "Y", "In", "In", "In", "In", "In", "In", "As", "As", "As", "As", "As", "As", "In", "In", "In", "In", "In", "In", "As", "As", "As", "As", "As", "As", "In", "In", "In", "In", "In", "In", "As", "As", "As", "As", "As", "As", "In", "In", "In", "In", "In", "In", "As", "As", "As", "As", "As", "As", "In", "In", "In", "In", "In", "In", "As", "As", "As", "As", "As", "As", "In", "In", "In", "In", "In", "In", "As", "As", "As", "As", "As", "As", "In", "In", "In", "In", "In", "In", "As", "As", "As", "As", "As", "As", "In", "In", "In", "In", "In", "In", "Y", "Y", "Ge", "As", "As", "As", "As", "As", "As", "Y", "Y", "Y", "Y", "Ge", "Ge", "Ge", "Ge", "Ge", "Ge", "Ge", "Ge", "Ge", "Y", "Y", "Y", "Y", "Y", "Y", "Y", "Y", "Ge", "Ge", "Ge", "Ge", "Ge", "Ge", "Ge", "Ge", "Ge", "Ge", "Ge", "Ge", "Ge", "Ge", "Ge", "Ge", "Y", "Y", "Y", "Y", "Y", "Y", "Y", "Y", "Ge", "Ge", "Ge", "Ge", "Ge", "Ge", "Ge", "Ge", "Y", "Y", "Y", "Y", "Ge", "Ge", "Ge", "Ge"], "cartesian_positions_angstrom": [[-0.001, 6.74, -16.623], [4.317, 6.789, -16.686], [0.001, 0.505, -16.262], [4.319, 0.39, -16.498], [2.139, 8.83, -16.887], [6.46, 2.335, -17.016], [6.501, 8.83, -16.887], [2.178, 2.335, -17.016], [0.0, 4.272, -16.734], [4.319, 4.291, -16.553], [4.315, 10.86, -16.299], [-0.0, 10.885, -16.43], [6.497, 5.487, -14.968], [2.142, 5.491, -14.967], [2.09, 12.291, -14.686], [6.55, 12.293, -14.684], [0.011, 8.6, -14.562], [4.358, 8.728, -14.545], [0.002, 1.155, -13.137], [1.973, 2.536, -13.954], [6.668, 2.536, -13.954], [8.64, 10.653, -13.05], [4.322, 10.984, -13.052], [4.32, 6.48, -13.117], [8.634, 6.459, -13.014], [0.002, 3.779, -12.09], [2.161, 10.833, -11.451], [6.481, 10.834, -11.45], [2.953, 2.09, -11.52], [5.687, 2.09, -11.52], [2.255, 6.513, -11.43], [6.381, 6.511, -11.427], [2.162, 0.048, -9.961], [6.505, 4.251, -9.986], [2.136, 4.253, -9.988], [6.479, 13.006, -9.96], [2.167, 8.662, -9.932], [6.471, 8.662, -9.932], [4.32, 12.888, -8.436], [0.001, 0.041, -8.456], [8.638, 8.666, -8.412], [4.319, 8.635, -8.399], [4.32, 4.287, -8.383], [0.001, 4.316, -8.35], [4.319, 2.111, -6.892], [4.319, 6.465, -6.889], [4.319, 10.776, -6.859], [0.0, 2.152, -6.863], [0.0, 6.504, -6.884], [0.0, 10.834, -6.894], [6.478, 10.797, -5.344], [6.478, 2.16, -5.344], [6.478, 6.478, -5.344], [2.16, 10.797, -5.344], [2.16, 2.16, -5.344], [2.16, 6.478, -5.344], [6.478, 0.0, -3.818], [6.478, 4.319, -3.818], [6.478, 8.638, -3.818], [2.16, 0.0, -3.818], [2.16, 4.319, -3.818], [2.16, 8.638, -3.818], [0.0, 8.638, -2.29], [0.0, 0.0, -2.29], [0.0, 4.319, -2.29], [4.319, 8.638, -2.29], [4.319, 0.0, -2.29], [4.319, 4.319, -2.29], [0.0, 10.797, -0.764], [0.0, 2.16, -0.764], [0.0, 6.478, -0.764], [4.319, 10.797, -0.764], [4.319, 2.16, -0.764], [4.319, 6.478, -0.764], [2.16, 6.478, 0.764], [2.16, 10.797, 0.764], [2.16, 2.16, 0.764], [6.478, 6.478, 0.764], [6.478, 10.797, 0.764], [6.478, 2.16, 0.764], [2.16, 8.638, 2.29], [2.16, 0.0, 2.29], [2.16, 4.319, 2.29], [6.478, 8.638, 2.29], [6.478, 0.0, 2.29], [6.478, 4.319, 2.29], [4.319, 4.319, 3.818], [4.319, 8.638, 3.818], [4.319, 0.0, 3.818], [0.0, 4.319, 3.818], [0.0, 8.638, 3.818], [0.0, 0.0, 3.818], [4.319, 6.478, 5.344], [4.319, 10.797, 5.344], [4.319, 2.16, 5.344], [0.0, 6.478, 5.344], [0.0, 10.797, 5.344], [0.0, 2.16, 5.344], [6.467, 2.159, 6.908], [6.477, 6.525, 6.877], [6.478, 10.759, 6.877], [2.17, 2.159, 6.908], [2.16, 6.525, 6.877], [2.159, 10.76, 6.877], [6.458, 12.897, 8.394], [2.179, 12.897, 8.393], [2.184, 4.382, 8.389], [6.453, 4.382, 8.389], [6.173, 8.642, 8.494], [2.462, 8.642, 8.494], [8.636, 8.638, 9.297], [-0.0, 12.889, 9.892], [-0.0, 4.349, 9.874], [4.318, 12.704, 9.983], [4.318, 4.518, 9.99], [4.318, 2.129, 11.376], [2.332, 8.672, 11.462], [6.304, 8.672, 11.463], [8.637, 2.155, 11.411], [8.637, 10.734, 11.544], [-0.001, 6.561, 11.495], [4.318, 10.734, 11.876], [4.318, 6.572, 11.806], [2.027, 2.188, 12.822], [6.609, 2.188, 12.822], [2.133, 5.17, 13.332], [6.504, 5.17, 13.332], [6.536, 12.199, 13.343], [2.1, 12.199, 13.343], [-0.001, 8.505, 13.48], [4.319, 10.612, 15.071], [-0.0, 4.124, 15.043], [4.318, 4.277, 15.269], [-0.0, 10.722, 15.118], [4.318, 0.159, 15.067], [4.319, 6.792, 14.768], [8.638, 6.579, 15.293], [8.637, 0.23, 15.337], [6.492, 8.656, 15.62], [2.146, 8.656, 15.619], [2.176, 2.203, 15.668], [6.461, 2.203, 15.667], [2.197, 11.906, 17.399], [2.111, 5.425, 17.412], [6.441, 11.906, 17.4], [6.527, 5.425, 17.412], [4.319, 9.904, 17.595], [4.319, 3.584, 17.853], [8.638, 9.819, 17.464], [8.637, 3.236, 17.393], [4.319, 1.12, 17.38], [8.638, 7.406, 17.709], [8.639, 0.787, 17.938], [4.319, 7.469, 17.346], [4.319, -0.121, 19.496], [4.319, 6.223, 19.511], [0.0, -1.749, 19.506], [0.0, 4.574, 19.467], [4.319, 10.422, 20.214], [4.319, 3.64, 20.82], [8.638, 9.482, 21.464], [8.638, 3.19, 21.514], [2.157, 2.186, 19.507], [2.17, 8.664, 19.458], [6.481, 2.186, 19.507], [6.468, 8.664, 19.457], [2.162, 11.894, 21.556], [2.17, 5.444, 21.524], [6.477, 11.894, 21.556], [6.467, 5.444, 21.524], [4.32, 1.225, 21.577], [4.319, 7.954, 21.467], [8.638, 0.776, 20.947], [8.638, 6.99, 20.383], [4.319, 4.141, 23.449], [4.319, 10.642, 23.298], [0.0, 4.267, 23.719], [0.0, 10.802, 23.558], [2.164, 2.205, 23.539], [2.15, 8.671, 23.562], [6.474, 2.205, 23.541], [6.487, 8.671, 23.562], [4.319, 13.067, 23.791], [4.319, 6.57, 23.53], [8.639, 13.224, 23.547], [8.638, 6.699, 23.235]]}}], "notes_on_the_results": {"notes": ["in cell 1 the two interfaces together are rich in the semiconductor's anions, as the search could choose among a face's endings and add atoms; a real contact with fewer to draw on could have another barrier", "at electron barriers under 0.11 eV the Fermi level is inside r²SCAN's own conduction band, whose electrons may hold the barrier up", "in its cell the two crystals have mixed, so the interface isn't abrupt: the barrier there is that of the mixed layer found, and not of the contact's own crystal and face, and the interface energy includes the heat of that reaction, as far as this thin cell and short search let it go", "the search could add or remove atoms at the chemical potentials given, as if from a reservoir, and the interface energy includes what that gained; had the two crystals been their only source, with pure elements left over, the same cells would give 0.51 J/m², or less if those elements reacted in turn"]}, "run_times": ["structure search with the learned potential PET-MAD (186 atoms): 597 s on 16 vCPUs (Intel Xeon).", "r²SCAN relaxation in our DFT code (186 atoms): 330 s on 60 vCPUs (Intel Xeon).", "r²SCAN single point in our DFT code (186 atoms): 726 s on 60 vCPUs (Intel Xeon)."]}